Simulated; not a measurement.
{"formula": "CsCuTiSe3", "space_group": "P2_1/m", "property": "Bader charges", "method": {"name": "r²SCAN+rVV10, with Bader's analysis of the density", "program": "our DFT code", "known_error": "In our tests on over 100 crystals, our DFT code's and VASP's mean charges of an element differed by 0.01 e in the median, and by about 0.3 e at most, in perchlorates, where our DFT code's match a calculation with all the electrons."}, "notes": ["Sites are numbered by element in the order of the structure's list, and are given only where an element's atoms differ by 0.05 e or more.", "A Bader charge is not an oxidation state: in a salt it's usually smaller, and in an alloy it also counts how the atoms share the space.", "Our own script averages the atoms' charges, and gives any maximum of the density on a bond between two like atoms of a non-metal or metalloid to those atoms.", "The remaining notes are on the crystal's structure and ground state.", "r²SCAN+rVV10 puts Cu's and Ag's filled d levels too high, so such a compound's gap is typically 0.6 to 1.1 eV too narrow, and can close."], "values": {"mean_charges_e": {"Cs": 0.79, "Cu": 0.36, "Ti": 1.73, "Se": -0.96}, "charges_of_unlike_sites_e": {"Se1": -1.01, "Se2": -0.86, "Se3": -1.0}, "mean_basin_volumes_Å3": {"Cs": 35.9, "Cu": 13.3, "Ti": 9.8, "Se": 30.8}}, "structure": {"cell": {"a": 9.039, "b": 3.794, "c": 10.003, "beta": 117.45}, "sites": [["Cs", "2e", 0.0197, 0.25, 0.2662], ["Cu", "2e", 0.5234, 0.25, 0.6031], ["Ti", "2e", 0.4695, 0.25, 0.1614], ["Se", "2e", 0.3475, 0.25, 0.8668], ["Se", "2e", 0.6621, 0.25, 0.4373], ["Se", "2e", 0.7349, 0.25, 0.8592]], "relaxed_in": "r²SCAN+rVV10", "starting_structure": "a calculated one from the Alexandria database"}, "ground_state": {"method": "r²SCAN+rVV10", "program": "our DFT code", "energy_above_hull_meV_per_atom": 17, "magnetic_order": "none"}, "run_times": {"this_property": ["Our DFT code, r²SCAN+rVV10 single point with Bader charges (12 atoms, 140 k-points): 30 s on 16 vCPUs (Intel Xeon)."]}}